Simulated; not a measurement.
{"formula": "Li2Ce5Sn7", "space_group": "P2_12_12_1", "property": "a calculation that gave no result", "of": {"calculation": "relaxation and ground state"}, "method": {"name": "r²SCAN", "program": "dft"}, "structure": {"cell": {"a": 6.277, "b": 13.838, "c": 17.466}, "sites": [["Li", "4a", 0.083, 0.2324, 0.4799], ["Li", "4a", 0.125, 0.2319, 0.7685], ["Ce", "4a", 0.1357, 0.1767, 0.2831], ["Ce", "4a", 0.1377, 0.5012, 0.018], ["Ce", "4a", 0.1394, 0.1809, 0.959], ["Ce", "4a", 0.1433, 0.5025, 0.7371], ["Ce", "4a", 0.1458, 0.9242, 0.1227], ["Sn", "4a", 0.0968, 0.8782, 0.6212], ["Sn", "4a", 0.1143, 0.627, 0.3789], ["Sn", "4a", 0.1344, 0.6528, 0.8783], ["Sn", "4a", 0.1358, 0.9385, 0.9333], ["Sn", "4a", 0.1488, 0.9429, 0.3119], ["Sn", "4a", 0.1683, 0.3115, 0.1219], ["Sn", "4a", 0.194, 0.31, 0.6279]], "relaxed_in": null, "starting_structure": "a measured one from the Crystallography Open Database"}, "notes_on_the_results": {"notes": ["It was stopped before it finished."]}, "run_times": {"relaxation_and_ground_state": ["The learned potential PET-MAD, first guess at the structure, which DFT may not use (56 atoms): 14 s on 4 vCPUs (AMD EPYC).", "r²SCAN single point, with its SCF unconverged, 2 runs (56 atoms, spin-polarised): 20 min (6 k-points) and 22 min (8 k-points) on 16 vCPUs (Intel Xeon).", "r²SCAN single point, 2 runs (56 atoms, spin-polarised): 81 min (6 k-points) and 90 min (8 k-points) on 32 vCPUs (Intel Xeon).", "r²SCAN relaxation, with its SCF unconverged, 5 runs (56 atoms, spin-polarised): from 53 min (12 k-points) to 2.8 h (36 k-points) on 16 vCPUs, summing to 9.6 h.", "r²SCAN relaxation, out of memory, 2 runs (56 atoms, 36 k-points, spin-polarised): 3 to 5 s each on 32 vCPUs (AMD EPYC).", "r²SCAN relaxation (56 atoms, 12 k-points, spin-polarised, 4 steps): 2.5 h on 32 vCPUs (AMD EPYC).", "Together these used 336 vCPU-hours."]}}